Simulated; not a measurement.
{"formula": "K2MgPb", "space_group": "Cmcm", "property": "orbital make-up of the electronic states", "method": {"name": "r²SCAN, with Löwdin's projections of the states", "program": "our DFT code", "known_error": "In our tests on 61 crystals, our DFT code and VASP agreed within 0.05 eV on a centre and 1 point on a share nine times in ten, but another choice of orbitals often changes a share by 10 to 60% of itself, and typically moves a centre by 0.1 eV, or by 0.3 for an early metal's d and 0.7 for a metal's p."}, "notes": ["Our DFT code projects the states on free atoms' orbitals, made orthogonal by Löwdin's method, and our own script averages over energy, so counts and shares are approximate.", "A shell's centre is the mean energy of the middle 80% of its filled states, over all its element's atoms, and its marks are the means around their 10% and 90% points. Its count includes its share of the bonds, so a formally empty shell has one too.", "Energies are from the valence-band top, and states are counted down to −17 eV. A shell may have gaps between its marks, so its centre is a mean and needn't be a level. Weight in a distant band can pull a mark far out, and the centre too.", "The shares of the highest filled and the lowest empty state are means over any states that are degenerate with them. Those within 0.3 eV can differ, since a flatter band nearby can outweigh that state.", "These states are calculated without spin–orbit coupling, which would split Pb 6p, and could mix or swap the make-up of the band edges.", "The remaining notes are on the crystal's structure and ground state.", "The ground state's two gaps alone don't show whether spin–orbit coupling has inverted the bands.", "Without spin–orbit coupling, the gap in r²SCAN of a compound of Pb, Bi or Po can be far wider than the real one, as it is in PbTe and Bi₂Te₃."], "caution": "Some of these results are doubtful; see the notes after them.", "structure": {"cell": {"a": 11.112, "b": 8.805, "c": 6.538}, "sites": [["K", "8g", 0.1717, 0.3621, 0.25], ["Mg", "4a", 0, 0, 0], ["Pb", "4c", 0, 0.7371, 0.25]], "relaxed_in": "r²SCAN", "starting_structure": "a calculated one, made by putting other elements into a structure from the Materials Project or the Crystallography Open Database and relaxing it with the learned potential PET-OMat"}, "values": {"filled_shells": {"K 3p": {"electrons_per_atom": 6.0, "centre_eV": -15.31, "lower_mark_eV": -15.4, "upper_mark_eV": -15.2}, "Pb 6s": {"electrons_per_atom": 1.8, "centre_eV": -8.03, "lower_mark_eV": -8.2, "upper_mark_eV": -6.0}, "Pb 6p": {"electrons_per_atom": 4.0, "centre_eV": -0.9, "lower_mark_eV": -2.5, "upper_mark_eV": -0.3}}, "shares_within_0.3_eV_of_the_valence_band_top_percent": {"Pb 6p": 87, "the rest": 12}, "shares_within_0.3_eV_of_the_conduction_band_bottom_percent": {"Pb 6p": 20, "Pb 6s": 7, "the rest": 73}, "shares_of_the_highest_filled_state_percent": {"Pb 6p": 91, "the rest": 9}, "shares_of_the_lowest_empty_state_percent": {"Pb 6s": 20, "Pb 6p": 18, "the rest": 62}}, "ground_state": {"method": "r²SCAN", "program": "our DFT code", "energy_above_hull_meV_per_atom": 0, "magnetic_order": "none"}, "notes_on_the_results": {"notes": ["The highest energy at which K 3p holds most of the states is −15.19 eV, and the next band begins 6.90 eV above that.", "The rest of the states lies in shells that aren't named, such as most elements' outer s, or in no orbital, as between the atoms. At the conduction-band bottom it is so large that the named shells are a poor description. Most metals' empty p shells aren't projected on, so their neighbours' counts and shares take in part of that weight."]}, "run_times": {"this_property": ["Our DFT code, r²SCAN single point with density of states (8 atoms, 150 k-points, 576-point k-mesh for the density of states): 17 s on 16 vCPUs (Intel Xeon)."]}}